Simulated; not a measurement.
{"material": "amorphous In₁₇Sb₁₃Se₇₀", "family": "selector and phase-change alloys", "design": {"base": "Se", "second": "Sb", "second_percent": 13, "third": "In", "third_percent": 17, "fourth": null, "fourth_percent": 0}, "nominal_atomic_percent": {"In": 17.0, "Sb": 13.0, "Se": 70.0}, "method": "One cell of this glass. A learned potential (a NEP) made a melt of about 100 atoms at 1400 K. The DFT code then cooled it on r²SCAN+rVV10's own forces, from 1200 to 300 K at 14 K/ps under 0.3 GPa, at Γ, with large-core PAW datasets, a cutoff of 300 eV, a smearing of 0.15 eV, steps of 10 fs and a loose convergence of the electrons. It then relaxed the atoms and the volume at 0 K, with its usual datasets. One cell's values scatter about the glass's. The load was chosen to bring six trial glasses near their measured densities when a learned potential cooled them. So fast a quench leaves more disorder than a real glass has, and the composition may really crystallise or unmix. The DFT code calculated the cells in r²SCAN+rVV10 at Γ, without spin. A cell counts as relaxed if no force is over 0.15 eV/Å. A learned potential proposes how the ions follow a strain or a field, and directions in which it slides are pinned. That can leave one cell's modulus a fifth too high. The moduli are Voigt's averages, an upper bound. Neighbours are counted within 0.4 Å of the sum of their covalent radii but not across four-membered rings, and their means are over the atoms. The mean bond length averages each kind of bond's median. The formation energy is from the elements' crystals, in the same build and at the same cutoff but on their own k-meshes, with no correction. The electrons' responses are plain r²SCAN's. ε∞ and the Born charges are by perturbation theory, on a shifted 2×2×2 mesh. The spectrum is the DFT code's, of independent electrons on a 2×2×2 mesh, with the empty bands raised by HSE06's shift. Tauc's line is fitted where α is 100,000 to 400,000 per cm. The index is at 1550 nm, from that spectrum alone. The index leaves out the defects' absorption, below the Tauc gap or under 0.25 eV in r²SCAN. From that cut up to the foot of the range of Tauc's fit, or to 0.2 eV above the cut if that is higher, ε₂ is capped by a curve of Tauc's form, (1 − cut/E)², which is scaled to meet the spectrum there, so that ε₂ falls to zero with no step. That shape is a choice. The cut, and the share of ε₂ that the cap keeps, are the whole glass's. A nearly gapless cell's index can be a fifth from the others'. In plain r²SCAN this cell's gap is 1.33 eV at Γ, but 1.28 eV on the spectrum's mesh, so a gap at Γ overstates its band gap.", "check_against_measurements": "None of these values has been checked against measurements.", "atoms_in_the_cell": {"In": 17, "Sb": 13, "Se": 70}, "density_g_per_cm3": 5.031, "youngs_modulus_gpa": null, "mean_coordination": 2.86, "mean_bond_length_angstrom": 2.598, "formation_energy_ev_per_atom": -0.275, "static_dielectric_constant": 15.958, "refractive_index": 2.857, "tauc_gap_ev": null, "bulk_modulus_gpa": null, "shear_modulus_gpa": null, "electronic_dielectric_constant": 8.435, "hse06_gap_between_levels_at_gamma_ev": 1.756, "failures": [], "structure_relaxed_by_dft": {"cubic_cell_side_angstrom": 14.408, "positions_angstrom": {"In": [[7.176, 6.605, 13.169], [3.613, 7.396, 6.644], [6.532, 5.492, 5.164], [8.521, 3.762, 7.855], [9.295, 11.017, 3.56], [11.518, 2.904, 1.712], [3.877, 12.521, 13.888], [3.843, 4.893, 2.867], [8.738, 9.334, 10.416], [4.182, 1.971, 13.425], [6.869, 10.299, 0.264], [0.932, 13.397, 8.141], [10.626, 4.565, 5.164], [13.37, 10.312, 9.888], [3.23, 5.685, 12.991], [12.658, 11.526, 13.825], [4.97, 11.631, 3.13]], "Sb": [[2.192, 0.779, 3.848], [12.896, 2.237, 9.708], [9.739, 7.362, 1.603], [3.832, 0.31, 9.846], [8.073, 4.3, 1.721], [7.161, 13.566, 11.534], [0.59, 6.345, 2.517], [9.728, 7.819, 6.957], [0.745, 8.719, 13.746], [9.267, 11.832, 7.384], [0.258, 6.963, 7.836], [4.219, 13.153, 6.324], [5.312, 6.656, 9.814]], "Se": [[12.874, 1.311, 6.174], [1.825, 13.582, 0.848], [7.727, 13.682, 6.28], [10.747, 1.203, 7.093], [2.777, 0.078, 12.199], [0.735, 12.099, 11.123], [13.398, 7.038, 0.689], [1.298, 8.695, 6.061], [7.141, 7.853, 1.333], [13.688, 3.175, 7.38], [1.762, 1.376, 8.77], [9.221, 2.348, 5.577], [6.117, 4.617, 7.523], [4.661, 10.764, 5.531], [3.304, 12.288, 8.924], [10.942, 3.906, 10.473], [1.161, 6.677, 11.66], [1.1, 3.775, 0.172], [6.747, 0.48, 8.059], [8.365, 1.644, 9.343], [11.863, 8.13, 5.541], [12.535, 4.474, 3.543], [11.189, 4.539, 14.073], [12.958, 12.528, 8.492], [7.8, 0.299, 13.778], [0.488, 3.379, 10.887], [3.071, 2.519, 5.552], [4.233, 10.298, 1.051], [14.285, 1.858, 13.873], [10.741, 12.991, 4.441], [13.923, 5.084, 12.276], [14.111, 10.431, 1.319], [11.037, 9.01, 9.212], [13.242, 1.008, 1.377], [5.928, 11.421, 12.424], [10.508, 12.531, 0.338], [1.674, 13.094, 5.586], [1.227, 11.943, 2.355], [10.193, 3.048, 12.513], [7.406, 12.105, 2.12], [8.291, 10.031, 5.753], [8.854, 6.495, 4.558], [1.115, 9.014, 9.148], [4.253, 3.754, 11.616], [9.108, 1.982, 2.032], [10.682, 5.281, 7.674], [1.831, 4.19, 4.386], [3.005, 6.657, 1.081], [9.664, 12.916, 11.203], [2.969, 2.66, 1.263], [2.211, 10.791, 12.395], [7.466, 11.228, 9.2], [4.897, 7.746, 12.359], [10.569, 14.161, 13.03], [4.618, 14.218, 3.649], [6.797, 4.141, 13.918], [12.465, 10.325, 6.403], [9.246, 9.724, 12.98], [7.882, 6.775, 10.401], [12.726, 11.711, 4.549], [4.754, 7.166, 4.326], [9.831, 7.419, 13.304], [5.629, 0.282, 0.39], [5.191, 8.668, 8.26], [13.482, 13.385, 12.259], [12.93, 9.281, 12.423], [10.791, 9.654, 1.982], [2.387, 5.536, 7.996], [6.09, 3.551, 3.378], [0.685, 8.679, 3.736]]}}, "notes_on_the_results": {"why_null": "Values of tauc_gap_ev that aren't known to be sound are left out. Values of youngs_modulus_gpa, bulk_modulus_gpa and shear_modulus_gpa that aren't known to be sound are left out."}, "run_times": ["melt and quench on a learned NEP in LAMMPS, and an anneal on PET-MAD-S 1.6, of which only 4 hot melts are used here, 6 runs (100 atoms): 1,182 to 1,535 s each on 4 vCPUs (AMD EPYC, Intel Xeon).", "r²SCAN+rVV10 dynamics in the DFT code, for one of a quench's four stages, 16 runs (100 atoms): 181 to 281 s each on one H100.", "r²SCAN+rVV10 relaxation, 4 runs (100 atoms): 247 to 371 s each on 8 vCPUs (Intel Xeon).", "r²SCAN optical spectrum and HSE06 levels in the DFT code, 4 runs (100 atoms): 129 to 170 s each on 16 vCPUs (AMD EPYC, Intel Xeon).", "r²SCAN+rVV10 elastic constants in the DFT code, with the ions' moves proposed by the learned potential PET-MAD-S 1.6, 4 runs (100 atoms): 172 to 370 s each on 16 vCPUs (AMD EPYC, Intel Xeon).", "r²SCAN response to a field in the DFT code, 4 runs (100 atoms): 21 to 28 s each on one H100.", "r²SCAN+rVV10 force constants in the DFT code, along moves proposed by the learned potential PET-MAD-S 1.6, 4 runs (100 atoms): 152 to 179 s each on 16 vCPUs (AMD EPYC, Intel Xeon)."]}